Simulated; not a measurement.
{"formula": "Y2ScZrP4", "space_group": "P2/m", "property": "optical response and colour of a metal", "method": {"name": "r²SCAN", "program": "dft", "known_error": "In our tests on 21 metals, its reflectance near 633 nm missed the measured one by 4 percentage points in the median, but by 19 to 28 in copper, TiN and AuAl₂, and in an earlier test by 38 in VN."}, "notes": ["The spectrum is that of independent particles, without local fields or spin–orbit coupling. The free electrons' damping isn't calculated, but taken as 0.1 eV. The transitions between bands are smeared by 0.1 eV, and their lifetimes, which would smooth peaks and dips, are left out.", "A reflectance is a flat surface's at normal incidence, and the colour is that of its mirror reflection in daylight. They and ε are means over polarisations. The film is free-standing and has that mean ε, and the sunlight is AM1.5G. The sphere is far smaller than the wavelength, and a value for a range is a mean over photon energy.", "The lowest plasmon is taken as the first energy at which ε₁ rises through zero with an ε₂ under 2, or under 5 if that zero is sharp. The strongest peak of energy loss can lie far higher. Over 8 eV ε₁ often grazes zero, so the plasmon can be many eV wide, and another zero could have counted. Its energy hasn't been tested against measurement."], "structure": {"cell": {"a": 6.707, "b": 3.871, "c": 6.721, "beta": 109.34}, "sites": [["Y", "1a", 0, 0, 0], ["Y", "1e", 0.5, 0.5, 0], ["Sc", "1f", 0, 0.5, 0.5], ["Zr", "1g", 0.5, 0, 0.5], ["P", "2m", 0.2454, 0, 0.734], ["P", "2n", 0.2556, 0.5, 0.2657]], "relaxed_in": "r²SCAN", "starting_structure": "a calculated one from the Alexandria database"}, "values": {"unscreened_plasma_energy_of_free_electrons_eV": 4.12, "polarisation_of_plasmon_and_onset": "none, as they are those of the mean ε", "lowest_plasmon_eV": 17.24, "interband_onset_eV": null, "reflectance_percent": {"450 nm": 40, "550 nm": 39, "633 nm": 35, "650 nm": 35}, "permittivity_at_633_nm": {"ε1": 9.7, "ε2": 8.9}, "interband_ε2": {"0.5 eV": 1.2, "0.75 eV": 1.8, "1 eV": 3.5, "1.25 eV": 5.9, "1.5 eV": 6.8, "2 eV": 9.0, "3 eV": 11, "5 eV": 9.4}, "colour_CIELAB": {"L*": 68, "a*": -2, "b*": -2, "C*": 3}, "sunlight_absorbed_by_an_opaque_piece_percent": 60, "daylight_through_a_10_nm_film_percent": 36, "width_of_hyperbolic_range_eV": 0.0, "absorption_of_a_small_sphere_in_water_um2_per_um3": {"400 to 700 nm": 12, "700 to 1350 nm": 8.9}, "mean_interband_ε2_from_800_to_2500_nm": 4.0}, "ground_state": {"method": "r²SCAN", "program": "dft", "energy_above_hull_meV_per_atom": 8, "magnetic_order": "none"}, "notes_on_the_results": {"notes": ["The mean ε₁ first rises through zero at 1.01 eV, but with an ε₂ of 5.2 that is too damped to count as a plasmon. The lowest zero that is sharp, or has little loss, is the plasmon at 17.24 eV.", "Up to 8 eV, the mean ε₂ of the transitions between bands has a local peak of 12 at 2.7 eV. It is already over 1 at 0.3 eV, the lowest energy that is looked at, so no onset is given. A clear window, in which it stays under 1 just above the plasmon, is looked for only where the plasmon lies under 5 eV.", "Between 0.5 and 5 eV, a small sphere of it in water absorbs with its most prominent peak at 0.92 eV, where its cross-section for each volume is 20 μm² per μm³ and ε is −3.7 + 4.5i for the polarisation that absorbs most. By 5 eV that cross-section has risen further, to 47. The sphere's plasmon needs ε₁ near −3.5 and a small ε₂.", "From 5.70 eV to 5.98 eV, ε₁ is negative for one polarisation and positive for another, and that is the widest of several such stretches. But to count as hyperbolic it has to be larger in size than ε₂ in both, and no such range is 0.05 eV wide. Within that stretch it comes nearest at 5.86 eV, where ε is −0.43 + 8.4i along b and 0.44 + 8.3i perpendicular to the ab plane."]}, "run_times": {"this_property": ["r²SCAN single point with independent-particle optics (8 atoms, 384 k-points, 192-point k-mesh for the optics, 102 bands, k·p interpolation between the k-points): 64 s on 4 vCPUs (AMD EPYC)."]}}